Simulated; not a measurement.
{"formula": "ZnWO4", "space_group": "P2/c", "property": "sound speeds, the Debye temperature, and rough estimates of the thermal conductivity", "method": {"name": "Christoffel's equation for sound, starting from the crystal as relaxed in LDA", "program": "dft", "run_in": "LDA", "by_quantity": ["Debye temperature, longitudinal speed of sound, transverse speed of sound: LDA, from the elastic constants"], "in_general": "The elastic constants, from strained cells in the ground state's own method, give the speeds and the Debye temperature. Cahill's model gives the conductivity of a glass, and Slack's formula a rough one for the crystal, with no scattering calculated and the anharmonicity guessed from Poisson's ratio. In our test on 51 measured crystals, with r²SCAN's elastic constants, Slack's was typically off by a factor of 2.6, either way. The ground state's own program gives the stresses. Our own scripts fit the elastic constants to them, and apply the published formulas."}, "values": {"longitudinal_sound_speed_of_a_polycrystal_in_km/s": 5.65, "shear_sound_speed_of_a_polycrystal_in_km/s": 2.77, "Debye_mean_of_the_sound_speeds_in_km/s": 3.1, "highest_sound_speed_in_any_direction_in_km/s": 6.3, "lowest_sound_speed_in_any_direction_in_km/s": 2.16, "acoustic_impedance_of_a_polycrystal_in_MRayl": 46.4, "Debye_temperature_from_the_elastic_constants_in_K": 420, "least_lattice_thermal_conductivity_at_300_K_by_Cahill's_model_in_W/(m_K)": 1.11, "lattice_thermal_conductivity_at_300_K_by_Slack's_formula_in_W/(m_K)": 3.9}, "structure": {"cell": {"a": 4.606, "b": 5.642, "c": 4.867, "beta": 90.37}, "sites": [["Zn", "2e", 0, 0.1755, 0.25], ["W", "2f", 0.5, 0.6817, 0.25], ["O", "4g", 0.2409, 0.1219, 0.5962], ["O", "4g", 0.2814, 0.394, 0.0672]], "relaxed_in": "LDA", "starting_structure": "a measured one from the Crystallography Open Database"}, "notes_on_the_results": {"notes": ["Sound, from the elastic constants by the DFT code's LDA: in a polycrystal 5.65 km/s lengthwise and 2.77 in shear, from a bulk modulus of 178 GPa, a shear modulus of 63.3 GPa and a density of 8.22 g/cm³. Its acoustic impedance is 46.4 MRayl.", "The three waves' speeds in km/s are 5.57, 3.09 and 2.17 along a; 5.45, 3.02 and 2.16 along b; 6.17, 3.10 and 3.02 along c. Over all directions they range from 2.16 to 6.30.", "Debye temperature: 420 K, from a mean speed of 3.10 km/s, which is over the single crystal's directions and weights the slowest waves most.", "Cahill's model gives 1.11 W/(m K) at 300 K for the conductivity that its lattice would have as a glass, which is roughly the least that it could have.", "Slack's formula gives 3.9 W/(m K) at 300 K, for 12 atoms in the primitive cell and a Grüneisen parameter of 2.06, which is only guessed from Poisson's ratio, 0.34. No scattering of phonons was calculated."]}, "run_times": {"this_calculation": ["LDA relaxation in a fixed cell for the elastic constants, 5 runs (12 atoms, 144 k-points): from 7 s (1 step) to 29 s (6 steps) on 4 vCPUs (Intel Xeon), summing to 2.0 min.", "LDA relaxation in a fixed cell for the elastic constants, 4 runs (12 atoms, 144 k-points): from 16 s (7 steps) to 31 s (8 steps) on 16 vCPUs (Intel Xeon), summing to 86 s.", "Together these used 31 vCPU-minutes."]}}